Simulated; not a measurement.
{"material": "amorphous Si₀.₈Al₀.₂O₁.₉ on Si", "family": "amorphous insulators on silicon, germanium and other cubic channels", "design": {"channel": "Si", "host": "Si", "guest": "Al", "share": 0.2, "nitrogen": 0}, "what": "one cell of amorphous Si₀.₈Al₀.₂O₁.₉", "formula": "Al8O76Si32", "method": "Quenched from the melt with the learned potential PET-MAD, which also gave the vibrations, and relaxed with its cell in r²SCAN (our DFT code). The gap with vibrations is from one snapshot, so its difference from the gap at rest is noisy. A gap is at Γ. It passes over one filled level for every 20 anions, and up to as many empty ones that are spread over fewer than ten atoms. The optical permittivity is from r²SCAN in VASP.", "check_against_measurements": {"summary": "This method failed its check, against internal photoemission from one group on 12 channels and photoemission from seven groups on silicon. Between channels, a change in the insulator's conduction edge over the channel's valence edge was 0.68 eV off (root mean square), where 0.5 was allowed and predicting no change gives 0.70. A change of insulator was 0.69 eV off for electrons, against 0.64, and 0.87 for holes, against 0.92. Without silica, both were about twice as far off as predicting no change. Against internal photoemission, the conduction edges of insulators other than silica lay 0.5 eV too low on silicon, on average, and 0.5 eV too high on germanium. Barriers for holes were 0.7 eV too high on average, and Al₂O₃'s and HfO₂'s on silicon 0.9 to 2.3 eV too high. Nine of the alloy channels weren't compared, SiGe among them. The channel's gap, which the barrier for electrons subtracts, is unchecked, as are the density, the permittivity and the bonds.", "properties": {}}, "caveats": ["By our own rule, a cell is partly crystallised if its cations' strongest Bragg peak is over half a perfect crystal's. Glassy ones have 0.15 to 0.4 of it, and some lie between.", "The hybrid's gaps of these glasses can miss those of real films by about 2 eV either way. Silica's is 9.9 eV against a measured 8.9 (Afanas'ev and Stesmans, 2000)."], "quench_ps": 13.8, "partly_crystallised": false, "density_g_cm3": 2.505, "optical_permittivity_zz": 2.323, "gap_ev": {"r2scan": 5.561, "hse06": 6.7, "dielectric_dependent_pbe0": 9.377, "dielectric_dependent_pbe0_with_vibrations": 8.95}, "cations": {"Al": {"anions_around": 4.25, "median_bond_angstrom": 1.767}, "Si": {"anions_around": 4.0, "median_bond_angstrom": 1.616}}, "largest_force_left_ev_angstrom": 0.037, "structure_from_learned_potential": {"lattice_angstrom": [[11.584, 0.0, 0.0], [0.0, 11.584, 0.0], [0.0, 0.0, 11.584]], "sites_fractional": [["Al", 0.6967, 0.4249, 0.9549], ["O", 0.5029, 0.1904, 0.0177], ["O", 0.7879, 0.5854, 0.2463], ["O", 0.4422, 0.4398, 0.6329], ["O", 0.7835, 0.4904, 0.8156], ["O", 0.1552, 0.9279, 0.853], ["Si", 0.8668, 0.9883, 0.1577], ["Al", 0.4746, 0.3179, 0.105], ["O", 0.2502, 0.5585, 0.6446], ["Si", 0.6511, 0.0431, 0.3202], ["O", 0.1933, 0.5208, 0.9763], ["O", 0.9118, 0.2833, 0.3077], ["Si", 0.5946, 0.177, 0.9066], ["Si", 0.1686, 0.8146, 0.9339], ["O", 0.2551, 0.1598, 0.3589], ["O", 0.4634, 0.3787, 0.2573], ["O", 0.6615, 0.2952, 0.885], ["Si", 0.1018, 0.8726, 0.1937], ["O", 0.9537, 0.1178, 0.5858], ["O", 0.6416, 0.5472, 0.6365], ["Si", 0.4497, 0.524, 0.2814], ["Al", 0.9183, 0.4496, 0.741], ["O", 0.8564, 0.4773, 0.4304], ["O", 0.2877, 0.7888, 0.6451], ["Al", 0.5794, 0.6177, 0.5156], ["Si", 0.0821, 0.5681, 0.907], ["O", 0.977, 0.5449, 0.9966], ["O", 0.7563, 0.9992, 0.2396], ["O", 0.8763, 0.5817, 0.649], ["O", 0.1071, 0.2068, 0.2016], ["O", 0.6925, 0.9087, 0.6281], ["O", 0.9748, 0.3055, 0.9937], ["O", 0.9114, 0.1186, 0.1253], ["O", 0.118, 0.3458, 0.3766], ["Si", 0.4439, 0.1058, 0.6875], ["Si", 0.3597, 0.5093, 0.7181], ["O", 0.3185, 0.5726, 0.2597], ["O", 0.2422, 0.6765, 0.4468], ["O", 0.3154, 0.3495, 0.4724], ["Si", 0.0416, 0.313, 0.2651], ["Si", 0.3187, 0.4634, 0.9642], ["O", 0.921, 0.6814, 0.4362], ["Si", 0.215, 0.1193, 0.2299], ["O", 0.4991, 0.7372, 0.5764], ["O", 0.4215, 0.627, 0.7605], ["O", 0.0241, 0.4221, 0.1798], ["Si", 0.4328, 0.8346, 0.941], ["Al", 0.4258, 0.8933, 0.3688], ["O", 0.7278, 0.7197, 0.7584], ["O", 0.3233, 0.1309, 0.1464], ["Al", 0.3795, 0.0939, 0.0125], ["Si", 0.7979, 0.0084, 0.9191], ["Si", 0.2111, 0.264, 0.4416], ["Si", 0.4353, 0.7498, 0.6977], ["O", 0.2884, 0.1163, 0.8972], ["Si", 0.532, 0.6167, 0.0406], ["O", 0.5968, 0.1649, 0.2789], ["O", 0.7012, 0.3758, 0.3089], ["Si", 0.1629, 0.0684, 0.872], ["Si", 0.7423, 0.587, 0.7182], ["Si", 0.0875, 0.1065, 0.6227], ["O", 0.4158, 0.5577, 0.9956], ["Si", 0.7811, 0.8402, 0.7089], ["O", 0.1052, 0.1258, 0.7586], ["O", 0.6474, 0.5689, 0.9825], ["O", 0.9667, 0.9063, 0.2152], ["O", 0.4955, 0.5483, 0.4085], ["O", 0.899, 0.3136, 0.6897], ["O", 0.3033, 0.7792, 0.9421], ["O", 0.1419, 0.9781, 0.5897], ["O", 0.744, 0.1317, 0.6591], ["O", 0.539, 0.2979, 0.4837], ["O", 0.1176, 0.8474, 0.0584], ["O", 0.1558, 0.2067, 0.5548], ["O", 0.3732, 0.783, 0.2905], ["O", 0.608, 0.3856, 0.0892], ["Si", 0.82, 0.3513, 0.3874], ["O", 0.5091, 0.1361, 0.8043], ["O", 0.5187, 0.7526, 0.0154], ["Si", 0.8503, 0.2111, 0.6111], ["Si", 0.9414, 0.6911, 0.5734], ["O", 0.3432, 0.0069, 0.6927], ["O", 0.8085, 0.4271, 0.0722], ["O", 0.5345, 0.0579, 0.5934], ["O", 0.5497, 0.9491, 0.3235], ["O", 0.8922, 0.8066, 0.6312], ["O", 0.5431, 0.58, 0.1837], ["O", 0.7028, 0.6605, 0.4447], ["O", 0.8825, 0.1187, 0.9018], ["O", 0.1762, 0.984, 0.2362], ["O", 0.6709, 0.0629, 0.9311], ["O", 0.47, 0.8364, 0.8003], ["O", 0.3428, 0.3568, 0.0465], ["O", 0.0876, 0.1026, 0.985], ["Si", 0.2739, 0.9345, 0.5971], ["Si", 0.8122, 0.6049, 0.3817], ["O", 0.1501, 0.755, 0.2576], ["O", 0.7071, 0.0509, 0.4489], ["O", 0.3351, 0.9349, 0.4755], ["O", 0.8296, 0.9342, 0.0337], ["Si", 0.9655, 0.1657, 0.0041], ["O", 0.4359, 0.958, 0.9973], ["Si", 0.6714, 0.0388, 0.582], ["Si", 0.4258, 0.3258, 0.555], ["Si", 0.211, 0.6734, 0.5799], ["Al", 0.5713, 0.2971, 0.3406], ["O", 0.0483, 0.4962, 0.7934], ["O", 0.7964, 0.2689, 0.495], ["O", 0.8171, 0.921, 0.8139], ["O", 0.3293, 0.4309, 0.8271], ["Al", 0.7016, 0.4779, 0.1796], ["O", 0.0988, 0.705, 0.8804], ["O", 0.0771, 0.6915, 0.602], ["Si", 0.2674, 0.6965, 0.3096], ["Si", 0.9487, 0.4262, 0.0625], ["O", 0.3862, 0.2211, 0.6379]]}, "structure_after_r2scan": {"lattice_angstrom": [[11.813, 0.179, -0.015], [0.179, 11.313, 0.105], [-0.015, 0.105, 11.565]], "sites_fractional": [["Al", 0.6911, 0.4181, 0.9495], ["O", 0.5042, 0.1822, 0.0207], ["O", 0.7793, 0.5855, 0.2477], ["O", 0.4391, 0.4493, 0.6186], ["O", 0.7846, 0.4818, 0.8139], ["O", 0.1525, 0.9343, 0.8503], ["Si", 0.8702, 0.9784, 0.1662], ["Al", 0.4846, 0.3131, 0.1056], ["O", 0.2456, 0.5634, 0.6627], ["Si", 0.6599, 0.0223, 0.3359], ["O", 0.1894, 0.5029, 0.9669], ["O", 0.9181, 0.2812, 0.3178], ["Si", 0.5898, 0.1683, 0.9064], ["Si", 0.1729, 0.815, 0.9277], ["O", 0.2467, 0.1633, 0.3591], ["O", 0.4743, 0.3733, 0.2556], ["O", 0.6555, 0.2871, 0.8824], ["Si", 0.1107, 0.8701, 0.1918], ["O", 0.9533, 0.1159, 0.5822], ["O", 0.6409, 0.5592, 0.6388], ["Si", 0.4596, 0.5217, 0.2766], ["Al", 0.9185, 0.4456, 0.7405], ["O", 0.8467, 0.4763, 0.4339], ["O", 0.2857, 0.7938, 0.641], ["Al", 0.5837, 0.6202, 0.5099], ["Si", 0.0822, 0.565, 0.9006], ["O", 0.9769, 0.5518, 0.9894], ["O", 0.767, 0.9819, 0.2559], ["O", 0.8742, 0.5803, 0.6474], ["O", 0.1059, 0.2174, 0.1972], ["O", 0.686, 0.9074, 0.6504], ["O", 0.9625, 0.3087, 0.9991], ["O", 0.9118, 0.1128, 0.1348], ["O", 0.1175, 0.3619, 0.3698], ["Si", 0.4407, 0.11, 0.6878], ["Si", 0.366, 0.5134, 0.716], ["O", 0.329, 0.5695, 0.2617], ["O", 0.246, 0.6644, 0.4538], ["O", 0.3135, 0.355, 0.4635], ["Si", 0.0383, 0.3216, 0.265], ["Si", 0.3207, 0.463, 0.9645], ["O", 0.917, 0.6807, 0.4335], ["Si", 0.2121, 0.1236, 0.229], ["O", 0.4919, 0.7544, 0.5539], ["O", 0.432, 0.6327, 0.743], ["O", 0.0047, 0.4332, 0.1813], ["Si", 0.4302, 0.8392, 0.9254], ["Al", 0.4544, 0.8608, 0.4159], ["O", 0.7382, 0.7171, 0.7725], ["O", 0.3185, 0.1317, 0.146], ["Al", 0.3719, 0.1018, 0.0099], ["Si", 0.7976, 0.0042, 0.9249], ["Si", 0.2073, 0.274, 0.4375], ["Si", 0.4316, 0.7603, 0.6832], ["O", 0.2759, 0.1301, 0.8991], ["Si", 0.521, 0.6146, 0.0278], ["O", 0.6021, 0.1461, 0.288], ["O", 0.704, 0.3667, 0.3064], ["Si", 0.1563, 0.0773, 0.8712], ["Si", 0.7433, 0.5866, 0.7207], ["Si", 0.085, 0.1166, 0.6193], ["O", 0.395, 0.5714, 0.0066], ["Si", 0.7863, 0.8393, 0.7195], ["O", 0.0997, 0.1363, 0.7555], ["O", 0.6157, 0.5545, 0.949], ["O", 0.9751, 0.8923, 0.2123], ["O", 0.5117, 0.5467, 0.4007], ["O", 0.8988, 0.3097, 0.6874], ["O", 0.3063, 0.7801, 0.9209], ["O", 0.1446, 0.9882, 0.5834], ["O", 0.746, 0.1298, 0.6679], ["O", 0.5358, 0.2954, 0.4811], ["O", 0.1324, 0.8423, 0.0573], ["O", 0.1481, 0.2224, 0.5525], ["O", 0.3892, 0.7742, 0.3176], ["O", 0.6162, 0.3763, 0.0891], ["Si", 0.819, 0.3476, 0.3894], ["O", 0.499, 0.1363, 0.8082], ["O", 0.5169, 0.7545, 0.0012], ["Si", 0.8479, 0.2069, 0.6127], ["Si", 0.9383, 0.6914, 0.5706], ["O", 0.3393, 0.015, 0.6922], ["O", 0.8009, 0.4463, 0.0634], ["O", 0.5362, 0.0632, 0.5987], ["O", 0.5686, 0.9224, 0.3543], ["O", 0.8865, 0.8084, 0.6288], ["O", 0.547, 0.5758, 0.1716], ["O", 0.7027, 0.672, 0.4449], ["O", 0.8711, 0.1223, 0.9136], ["O", 0.1696, 0.989, 0.233], ["O", 0.667, 0.0489, 0.9236], ["O", 0.4704, 0.8443, 0.785], ["O", 0.3547, 0.3547, 0.0472], ["O", 0.0787, 0.1042, 0.9839], ["Si", 0.2748, 0.9458, 0.5927], ["Si", 0.8077, 0.6085, 0.3813], ["O", 0.168, 0.7559, 0.2614], ["O", 0.7155, 0.0428, 0.4633], ["O", 0.3454, 0.9426, 0.4782], ["O", 0.8265, 0.9301, 0.0428], ["Si", 0.9581, 0.1653, 0.0117], ["O", 0.4259, 0.9626, 0.9842], ["Si", 0.6713, 0.0385, 0.5937], ["Si", 0.4225, 0.3302, 0.5464], ["Si", 0.2062, 0.6743, 0.5838], ["Al", 0.5791, 0.2847, 0.3419], ["O", 0.0453, 0.4938, 0.7887], ["O", 0.7891, 0.2648, 0.4968], ["O", 0.8325, 0.918, 0.8211], ["O", 0.3522, 0.4345, 0.8299], ["Al", 0.6994, 0.4752, 0.1805], ["O", 0.1052, 0.7043, 0.8756], ["O", 0.0731, 0.6943, 0.5964], ["Si", 0.281, 0.6944, 0.3193], ["Si", 0.9386, 0.4364, 0.0594], ["O", 0.3832, 0.2297, 0.6366]]}, "run_times": ["r²SCAN and HSE06 on the channel's crystal in our DFT code (8 atoms): 26 s on 16 vCPUs (Intel Xeon).", "melt, quench and vibrations of the glass with PET-MAD, 6 runs (116 atoms): 2,184 to 2,346 s each on 4 vCPUs (AMD EPYC).", "r²SCAN relaxation of the glass in our DFT code, 6 runs (116 atoms): 107 to 225 s each on 16 vCPUs (AMD EPYC, Intel Xeon).", "levels of the glass in our DFT code, once with HSE06 and twice with dielectric-dependent PBE0, 6 runs (116 atoms): 189 to 423 s each on 16 vCPUs (AMD EPYC).", "melt and quench of the insulator on the channel with PET-MAD, 10 runs (220 atoms): 942 to 1,181 s each on 16 vCPUs (AMD EPYC).", "r²SCAN relaxation of the stack in our DFT code, 10 runs (220 atoms): 77 to 316 s each on 16 vCPUs (AMD EPYC, Intel Xeon)."]}